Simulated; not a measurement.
{"formula": "C4H4BrCu3N6", "space_group": "P-1", "property": "band gap", "method": {"name": "HSE06, without phonons or spin–orbit coupling, but for the values that name the coupling", "program": "dft", "known_error": "In our tests on 80 compounds of Cu or Ag, HSE06 missed the measured gap by 0.35 eV on average, and was usually too narrow."}, "notes": ["HSE06's band edges were sought on its k-mesh, at points where the ground state's bands lie at or near their edges, and where its own levels pointed to a narrower gap. So a place that symmetry doesn't fix is usually taken from those bands, and is only rough.", "Coordinates of k are in the reciprocal axes of the conventional cell.", "The remaining notes are on the crystal's structure and ground state.", "r²SCAN binds monovalent Cu in halides too weakly against divalent Cu and the metal, by 0.3 to 0.5 eV for each Cu atom in our tests against measurement. So it makes the real CuCl, CuBr and CuI unstable, and halides with less Cu too stable."], "caution": "The crystal's structure or ground state is in some doubt; see the notes after the results.", "structure": {"cell": {"a": 7.162, "b": 8.592, "c": 14.029, "alpha": 85.28, "beta": 83.91, "gamma": 81.84}, "sites": [["Cu", "2i", 0.0342, 0.1492, 0.1931], ["Cu", "2i", 0.139, 0.0911, 0.6855], ["Cu", "2i", 0.2083, 0.4069, 0.0716], ["Cu", "2i", 0.2996, 0.5121, 0.4769], ["Cu", "2i", 0.3192, 0.9303, 0.2885], ["Cu", "2i", 0.3845, 0.8639, 0.84], ["C", "2i", 0.0062, 0.6473, 0.191], ["C", "2i", 0.1101, 0.6537, 0.6434], ["C", "2i", 0.2018, 0.9632, 0.0255], ["C", "2i", 0.2315, 0.8272, 0.5493], ["C", "2i", 0.2931, 0.208, 0.404], ["C", "2i", 0.3029, 0.6483, 0.1848], ["C", "2i", 0.3166, 0.1494, 0.9408], ["C", "2i", 0.4683, 0.3462, 0.3112], ["N", "2i", 0.0311, 0.7694, 0.2377], ["N", "2i", 0.0784, 0.7856, 0.6881], ["N", "2i", 0.1567, 0.8984, 0.6274], ["N", "2i", 0.1646, 0.0887, 0.0767], ["N", "2i", 0.1723, 0.5684, 0.1565], ["N", "2i", 0.2055, 0.6739, 0.5561], ["N", "2i", 0.2234, 0.7704, 0.2335], ["N", "2i", 0.239, 0.2094, 0.0217], ["N", "2i", 0.2967, 0.9959, 0.9397], ["N", "2i", 0.3546, 0.3504, 0.394], ["N", "2i", 0.3633, 0.1212, 0.3317], ["N", "2i", 0.4778, 0.2104, 0.2719], ["H", "2i", 0.0661, 0.5436, 0.6731], ["H", "2i", 0.1299, 0.3868, 0.8175], ["H", "2i", 0.1587, 0.8495, 0.0479], ["H", "2i", 0.1975, 0.1703, 0.4633], ["H", "2i", 0.3097, 0.8824, 0.4888], ["H", "2i", 0.3861, 0.2153, 0.8824], ["H", "2i", 0.4532, 0.6149, 0.1691], ["H", "2i", 0.4531, 0.5603, 0.7184], ["Br", "2i", 0.2618, 0.5973, 0.9116], ["Br", "2i", 0.39, 0.2664, 0.6419]], "relaxed_in": "r²SCAN+rVV10", "starting_structure": "a measured one from the Crystallography Open Database"}, "values": {"band_gap_eV": 3.46, "gap_type": "indirect", "valence_top_at": "zone-boundary point k = (0.5, 0.5, 0)", "conduction_bottom_at": "near k = (0.28, −0.1, 0.24)", "least_direct_gap_eV": 3.51, "least_direct_gap_at": "near k = (0.28, −0.1, 0.24)", "band_gap_with_spin_orbit_eV": 3.45}, "ground_state": {"method": "r²SCAN+rVV10", "program": "dft", "energy_above_hull_meV_per_atom": 212, "band_gap_eV": 2.27, "magnetic_order": "none"}, "notes_on_the_results": {"notes": ["The gap with spin–orbit coupling is HSE06's, less the 0.01 eV that the coupling takes from the gap in r²SCAN on this structure.", "The remaining notes are on the crystal's structure and ground state.", "Its volume ends 6% smaller than in the measured structure from which it began."]}, "run_times": {"this_property": ["HSE06 single point with band energies (72 atoms, 8 k-points, bands at 6 k-points): 85 s on 32 vCPUs (Intel Xeon).", "r²SCAN single point, 2 runs (72 atoms): 12 s (18 k-points) and 28 s (60 k-points) on 16 vCPUs (AMD EPYC).", "r²SCAN single point with band energies, 3 runs (72 atoms, 18 k-points): from 12 s (bands at 15 k-points) to 27 s (bands at 60 k-points) on 16 vCPUs (AMD EPYC), summing to 56 s.", "r²SCAN+SOC single point with band energies (72 atoms, 18 k-points, with a search for the band edges over many further k-points): 53 s on 16 vCPUs (AMD EPYC).", "Together these used 85 vCPU-minutes.", "Of these, the runs added for a study of the band edges with spin–orbit coupling (methods run: r²SCAN, r²SCAN+SOC) used 40 vCPU-minutes.", "A calculation may also rest on runs that weren't added for it."]}}